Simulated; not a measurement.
{"formula": "Cr21Fe2C6", "space_group": "Fm-3m", "property": "electric field gradients and quadrupole couplings", "method": {"name": "r²SCAN", "program": "dft", "known_error": "In our tests on 74 crystals, none a known magnet or with a U, 83 quadrupole couplings lay typically 10% from the measured ones, but small ones can be far off, and in four salts with nearly degenerate d orbitals Fe's Mössbauer splittings were mostly 1.6 to 3 times too large."}, "notes": ["The gradients are for atoms at rest. Vzz is the tensor's principal value of largest size. A coupling is the size of eQVzz/h, for the isotope's tabulated quadrupole moment Q (Stone, IAEA, INDC(NDS)-0833, 2021). A site's number counts its element's sites in the structure's order.", "The remaining notes are on the crystal's structure and ground state.", "r²SCAN puts the magnetic metals Cr, Fe and Co too low in energy beside many of their compounds, so one that has been made can seem unstable, most of all where that element is among its competing phases.", "r²SCAN can give a metal moments that are too large, or that the real one lacks, and can choose the wrong order."], "caution": "Some of these results are doubtful; see the notes after them.", "structure": {"cell": {"a": 10.558}, "sites": [["Cr", "4a", 0, 0, 0], ["Cr", "32f", 0.3818, 0.3818, 0.3818], ["Cr", "48h", 0, 0.1696, 0.1696], ["Fe", "8c", 0.25, 0.25, 0.25], ["C", "24e", 0.2755, 0, 0]], "relaxed_in": "r²SCAN", "starting_structure": "a calculated one from the Materials Project"}, "values": {"sites": {"Cr1": {"Vzz_1e21_V_per_m2": 0.0}, "Cr2": {"Vzz_1e21_V_per_m2": 2.99, "asymmetry": 0.0, "Vzz_axis": "along ⟨111⟩", "isotope": "53Cr", "quadrupole_coupling_size_MHz": 10.9, "highest_NQR_line_MHz": 5.43}, "Cr3": {"Vzz_1e21_V_per_m2": 1.14, "asymmetry": 0.03, "Vzz_axis": "at 87° to its shortest bond (to C)", "isotope": "53Cr", "quadrupole_coupling_size_MHz": 4.14, "highest_NQR_line_MHz": 2.07}, "Fe": {"Vzz_1e21_V_per_m2": 0.0}, "C": {"Vzz_1e21_V_per_m2": 0.54, "asymmetry": 0.18}}}, "ground_state": {"method": "r²SCAN", "program": "dft", "energy_above_hull_meV_per_atom": 119, "magnetic_order": "ferrimagnetic"}, "notes_on_the_results": {"notes": ["By Löwdin's projections, Cr2's d orbitals hold 5.13 electrons, and dxy + dx²−y² − (dxz + dyz)/2 − dz² is −0.04, with z along the axis of Vzz; Cr3's d orbitals hold 5.20 electrons, and dxy + dx²−y² − (dxz + dyz)/2 − dz² is −0.07, with z along the axis of Vzz. These counts move charge from anions to cations, so they compare only between sites with like neighbours, and to about 0.03 electron. A positive imbalance makes Vzz more positive, but uneven p orbitals, which aren't counted, often outweigh it.", "At C, a coarser mesh of k-points may change the gradient by up to a quarter, or by 0.04 × 10²¹ V/m² where it is small.", "The gradients are those of the magnetic state, whose order, uneven filling of the orbitals or slight distortion can give a site a gradient or an asymmetry that the structure's symmetry forbids. Where it makes a site's atoms differ, the largest is given. Vzz runs from +2.85 to +2.99 at Cr2. An NQR line leaves out the hyperfine field of that order, which would split it."]}, "run_times": {"this_property": ["r²SCAN single point with electric field gradients, 2 runs (29 atoms, spin-polarised): 42 s (7×7×7 k-mesh) and 91 s (6×6×6 k-mesh) on 16 vCPUs.", "r²SCAN single point (29 atoms, 7×7×7 k-mesh, spin-polarised): 92 s on 16 vCPUs (Intel Xeon).", "Together these used 60 vCPU-minutes."]}}